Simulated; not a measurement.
{"formula": "Ca2Pt3Ge2", "space_group": "C2/m", "property": "optical response and colour of a metal", "method": {"name": "r²SCAN", "program": "dft", "known_error": "In our tests on 21 metals, its reflectance near 633 nm missed the measured one by 4 percentage points in the median, but by 19 to 28 in copper, TiN and AuAl₂, and in an earlier test by 38 in VN."}, "notes": ["The spectrum is that of independent particles, without local fields or spin–orbit coupling. The free electrons' damping isn't calculated, but taken as 0.1 eV. The transitions between bands are smeared by 0.1 eV, and their lifetimes, which would smooth peaks and dips, are left out.", "A reflectance is a flat surface's at normal incidence, and the colour is that of its mirror reflection in daylight. They and ε are means over polarisations. The film is free-standing and has that mean ε, and the sunlight is AM1.5G. The sphere is far smaller than the wavelength, and a value for a range is a mean over photon energy.", "The lowest plasmon is taken as the first energy at which ε₁ rises through zero with an ε₂ under 2, or under 5 if that zero is sharp. The strongest peak of energy loss can lie far higher. Over 8 eV ε₁ often grazes zero, so the plasmon can be many eV wide, and another zero could have counted. Its energy hasn't been tested against measurement."], "structure": {"cell": {"a": 10.691, "b": 3.904, "c": 7.138, "beta": 115.81}, "sites": [["Ca", "4i", 0.3743, 0, 0.2348], ["Pt", "2a", 0, 0, 0], ["Pt", "4i", 0.123, 0, 0.4367], ["Ge", "4i", 0.3462, 0, 0.7682]], "relaxed_in": "r²SCAN", "starting_structure": "a calculated one from the Alexandria database"}, "values": {"unscreened_plasma_energy_of_free_electrons_eV": 3.69, "least_unscreened_plasma_energy_over_polarisations_eV": 2.11, "polarisation_of_plasmon_and_onset": "in the direction in which the crystal conducts best", "lowest_plasmon_eV": 14.15, "interband_onset_eV": null, "reflectance_percent": {"450 nm": 43, "550 nm": 44, "633 nm": 52, "650 nm": 53}, "permittivity_at_633_nm": {"ε1": -3.7, "ε2": 12}, "interband_ε2": {"0.5 eV": 67, "0.75 eV": 45, "1 eV": 34, "1.25 eV": 27, "1.5 eV": 21, "2 eV": 11, "3 eV": 11, "5 eV": 6.6}, "plasmonic_quality_−ε1/ε2_at_633_nm": 0.32, "colour_CIELAB": {"L*": 73, "a*": 4, "b*": 3, "C*": 5}, "sunlight_absorbed_by_an_opaque_piece_percent": 44, "daylight_through_a_10_nm_film_percent": 39, "width_of_hyperbolic_range_eV": 0.0, "absorption_of_a_small_sphere_in_water_um2_per_um3": {"400 to 700 nm": 20, "700 to 1350 nm": 6.4}, "mean_interband_ε2_from_800_to_2500_nm": 37}, "ground_state": {"method": "r²SCAN", "program": "dft", "energy_above_hull_meV_per_atom": 97, "magnetic_order": "none"}, "notes_on_the_results": {"notes": ["The free electrons' plasma energy is 3.69 eV (4.7 along b, 3.8 at 49° from c and 2.1 at 23° from a). The plasmon is given for light polarised in the direction in which the crystal conducts best. That polarisation's ε₁ first rises through zero at 4.60 eV, but with an ε₂ of 5.1 that is too damped to count as a plasmon. The lowest zero that is sharp, or has little loss, is the plasmon at 14.15 eV.", "For light polarised in the direction in which the crystal conducts best, the ε₂ of the transitions between bands is already over 1 at 0.3 eV, the lowest energy that is looked at, so no onset is given. A clear window, in which it stays under 1 just above the plasmon, is looked for only where the plasmon lies under 5 eV.", "At 633 nm, by axis, ε is −11 + 14i along b, −2.6 + 11i nearly perpendicular to the bc plane and 2.8 + 10i at 5° from c. Depending on the polarisation, the reflectance runs from 39 to 68%, a contrast of 29 points.", "The absorption of a small sphere of it in water has no strong, clear peak between 0.5 and 5 eV, but rises to 60 μm² per μm³ by 5 eV. The sphere's plasmon needs ε₁ near −3.5 and a small ε₂.", "From 1.68 eV to 8 eV, the highest that is looked at, ε₁ is negative for one polarisation and positive for another, and that is the widest of several such stretches. But to count as hyperbolic it has to be larger in size than ε₂ in both, and no such range is 0.05 eV wide. Within that stretch it comes nearest at 2.19 eV, where ε is −5.9 + 10i along b and 6.0 + 10i at 8° from c."]}, "run_times": {"this_property": ["r²SCAN single point with independent-particle optics (7 atoms, 450 k-points, 117 bands, k·p interpolation between the k-points): 78 s on 4 vCPUs (AMD EPYC)."]}}